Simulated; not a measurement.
{"formula": "Ga3Bi", "space_group": "P6_3/mmc", "property": "Bader charges", "method": {"name": "r²SCAN, with Bader's analysis of the density", "program": "our DFT code", "known_error": "In our tests on over 100 crystals, our DFT code's and VASP's mean charges of an element differed by 0.01 e in the median, and by about 0.3 e at most, in perchlorates, where our DFT code's match a calculation with all the electrons."}, "notes": ["A Bader charge is not an oxidation state: in a salt it's usually smaller, and in an alloy it also counts how the atoms share the space.", "Our own script averages the atoms' charges, and gives any maximum of the density on a bond between two like atoms of a non-metal or metalloid to those atoms.", "Electrons between the atoms, as in an electride, count as an atom's unless the density has a maximum there.", "The values leave out spin–orbit coupling."], "caution": "The crystal's structure or ground state is in some doubt; see the notes after the results.", "structure": {"cell": {"a": 7.252, "c": 4.007}, "sites": [["Ga", "6h", 0.85, 0.7, 0.25], ["Bi", "2c", "1/3", "2/3", 0.25]], "relaxed_in": "r²SCAN", "starting_structure": "a calculated one from the Alexandria database"}, "values": {"mean_charges_e": {"Ga": 0.02, "Bi": -0.07}, "mean_basin_volumes_Å3": {"Ga": 20.0, "Bi": 31.3}}, "ground_state": {"method": "r²SCAN", "program": "our DFT code", "energy_above_hull_meV_per_atom": 207, "magnetic_order": "none"}, "notes_on_the_results": {"notes": ["The remaining notes are on the crystal's structure and ground state.", "The crystal's relaxation moved far from the starting structure."]}, "run_times": {"this_property": ["Our DFT code, r²SCAN single point with Bader charges (8 atoms, 637 k-points): 25 s on 4 vCPUs (Intel Xeon)."]}}